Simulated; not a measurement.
{"formula": "C22H36MnN6O12", "space_group": "P-1", "property": "relaxed structure and formation energy", "method": {"name": "r²SCAN+rVV10", "program": "dft", "known_error": "On molecular and organic crystals with hydrogen in our tests, none with a Hubbard U, it put 14 formation energies 0.1 eV per atom below their measured enthalpies, and made volumes 5% too small, on average. Its competing phases and elements may have used any of our builds. Put on one zero, their energies agreed within 0.13 meV per atom in nine of ten, but about one magnetic run in fifty ended in another state."}, "notes": ["The hull is built from a list of measured and predicted phases of these elements, in the same method. Most of those were relaxed by a learned potential and then loosely by DFT, which in a few left the potential's cell as it was.", "In our tests the cohesive energies of 22 transition metals missed by 0.4 eV per atom on average, and a compound carries its elements' errors in proportion.", "The formation energy leaves out zero-point energy, which matters with so much hydrogen, and in our tests those of compounds rich in N–H bonds lay 0.06 to 0.19 eV per atom below their measured enthalpies.", "The cohesive energy is relative to free atoms, and not to free molecules.", "An organic compound can lie far above the hull and still keep, since its bonds change only over high barriers.", "The groups are judged by their atoms' distances, and leave out bonds to metals.", "A label such as N1 counts that element's sites, in the structure's order.", "The formation energy is relative to N₂ molecules, H₂ molecules, antiferromagnetic δ-Mn (lower in r²SCAN+rVV10 than its usual form), graphite and O₂ molecules.", "Our list of phases has no other structure of this formula, so none was compared.", "Without a U, the gap in r²SCAN+rVV10 of a compound with moments on an open d shell can be several times too narrow.", "r²SCAN+rVV10 can choose the wrong magnetic order, or give one to a crystal that really has none."], "caution": "Some of these results are doubtful; see the notes after them.", "structure": {"cell": {"a": 7.107, "b": 9.348, "c": 10.967, "alpha": 75.06, "beta": 84.69, "gamma": 68.15}, "sites": [["N", "2i", 0.1483, 0.7436, 0.0454], ["N", "2i", 0.3137, 0.486, 0.1025], ["N", "2i", 0.3805, 0.0186, 0.6282], ["H", "2i", 0.0135, 0.6468, 0.3359], ["H", "2i", 0.0636, 0.0955, 0.6286], ["H", "2i", 0.0996, 0.5657, 0.5609], ["H", "2i", 0.0721, 0.5941, 0.7751], ["H", "2i", 0.178, 0.1089, 0.4764], ["H", "2i", 0.2104, 0.7075, 0.4925], ["H", "2i", 0.1913, 0.9205, 0.5761], ["H", "2i", 0.1971, 0.4553, 0.364], ["H", "2i", 0.2778, 0.7629, 0.2536], ["H", "2i", 0.3183, 0.1025, 0.9334], ["H", "2i", 0.3231, 0.24, 0.6678], ["H", "2i", 0.3603, 0.5039, 0.5293], ["H", "2i", 0.4037, 0.9161, 0.9531], ["H", "2i", 0.4066, 0.3774, 0.1595], ["H", "2i", 0.3806, 0.1133, 0.2519], ["H", "2i", 0.4265, 0.2203, 0.5155], ["H", "2i", 0.466, 0.5698, 0.2831], ["H", "2i", 0.4184, 0.8773, 0.3477], ["Mn", "1a", 0, 0, 0], ["C", "2i", 0.0146, 0.7822, 0.8383], ["C", "2i", 0.1324, 0.6773, 0.9508], ["C", "2i", 0.172, 0.5785, 0.3631], ["C", "2i", 0.1922, 0.0374, 0.5735], ["C", "2i", 0.2128, 0.5897, 0.4933], ["C", "2i", 0.2356, 0.5147, 0.9859], ["C", "2i", 0.259, 0.6251, 0.1358], ["C", "2i", 0.2622, 0.3876, 0.9217], ["C", "2i", 0.3057, 0.638, 0.2603], ["C", "2i", 0.4295, 0.1591, 0.615], ["C", "2i", 0.4862, 0.8832, 0.7074], ["O", "2i", -0.0083, 0.7194, 0.7505], ["O", "2i", 0.0633, 0.0729, 0.1696], ["O", "2i", 0.1795, 0.4291, 0.8144], ["O", "2i", 0.2882, 0.0122, 0.9201], ["O", "2i", 0.3622, 0.2472, 0.9782], ["O", "2i", 0.4442, 0.7612, 0.733]], "relaxed_in": "r²SCAN+rVV10", "before_relaxation": {"source": "a measured one from the Crystallography Open Database", "space_group": "P-1", "cell": {"a": 7.399, "b": 9.443, "c": 11.198, "alpha": 76.59, "beta": 87.93, "gamma": 68.86}, "sites": [["N", "2i", 0.1434, 0.7447, 0.0497], ["N", "2i", 0.3073, 0.4924, 0.106], ["N", "2i", 0.3789, 0.012, 0.6354], ["H", "2i", 0.0477, 0.6206, 0.3409], ["H", "2i", 0.0937, 0.0641, 0.6212], ["H", "2i", 0.1234, 0.5753, 0.5427], ["H", "2i", 0.1294, 0.5271, 0.7979], ["H", "2i", 0.188, 0.081, 0.4936], ["H", "2i", 0.2049, 0.7052, 0.4811], ["H", "2i", 0.2138, 0.9148, 0.5745], ["H", "2i", 0.2268, 0.4633, 0.3688], ["H", "2i", 0.2584, 0.7548, 0.2625], ["H", "2i", 0.2933, 0.0887, 0.9516], ["H", "2i", 0.3061, 0.2259, 0.6604], ["H", "2i", 0.3457, 0.5307, 0.5217], ["H", "2i", 0.3672, 0.9257, 0.9671], ["H", "2i", 0.3782, 0.403, 0.1504], ["H", "2i", 0.4038, 0.1181, 0.2508], ["H", "2i", 0.4151, 0.2033, 0.5396], ["H", "2i", 0.4317, 0.5939, 0.284], ["H", "2i", 0.4691, 0.8647, 0.3327], ["Mn", "1a", 0, 0, 0], ["C", "2i", 0.0194, 0.7798, 0.8408], ["C", "2i", 0.1335, 0.677, 0.9546], ["C", "2i", 0.1855, 0.5745, 0.3637], ["C", "2i", 0.2038, 0.0185, 0.5761], ["C", "2i", 0.2178, 0.5986, 0.4887], ["C", "2i", 0.234, 0.5196, 0.9889], ["C", "2i", 0.2498, 0.6292, 0.14], ["C", "2i", 0.2661, 0.3927, 0.9245], ["C", "2i", 0.2933, 0.6449, 0.2642], ["C", "2i", 0.4104, 0.1561, 0.6248], ["C", "2i", 0.4889, 0.881, 0.7092], ["O", "2i", 0.0012, 0.716, 0.7549], ["O", "2i", 0.0548, 0.078, 0.1662], ["O", "2i", 0.1886, 0.4324, 0.8165], ["O", "2i", 0.2795, 0.0107, 0.9329], ["O", "2i", 0.363, 0.2566, 0.9785], ["O", "2i", 0.4607, 0.7571, 0.7294]]}}, "values": {"formation_energy_eV_per_atom": -0.488, "energy_above_hull_meV_per_atom": 125, "cohesive_energy_eV_per_atom": 4.65, "band_gap_eV": 1.66, "gap_is_direct": true, "least_direct_gap_eV": 1.66, "density_g_per_cm3": 1.6, "volume_Å3_per_atom": 8.49, "magnetic_order": "ferromagnetic", "kind_of_order_is_decided_in_this_method": false, "net_moment_μB_per_formula_unit": 5.0, "covalent_groups_of_non_metals_per_formula_unit": {"C8H9N2O4": 2, "C3H7NO": 2, "H2O": 2}, "dimensions_of_bonding": 0, "is_polar": false, "nearest_neighbours_Å": {"H–O": 0.97, "N–H": 1.05, "H–C": 1.09, "C–O": 1.24, "N–C": 1.33, "N–Mn": 2.17}, "neighbours": {"N1": "2 C at 1.33 and 1.37 Å (106° apart) and 1 Mn at 2.17 Å", "N2": "1 H at 1.05 Å and 2 C at 1.35 and 1.36 Å (C–N–C 109°)", "N3": "3 C (1 at 1.33 and 2 at 1.45 Å)", "H1, H2, H3, H5, H6, H7, H8, H9, H11, H12, H15, H16, H17 and H18": "1 C at 1.09 to 1.10 Å", "H4": "2 O at 1.07 and 1.41 Å (177° apart)", "H10": "1 O at 0.99 Å, facing 1 O at 1.69 Å (O–H···O 172°)", "H13": "1 O at 0.97 Å, facing 1 O at 1.85 Å (O–H···O 172°)", "H14": "1 N at 1.05 Å, facing 1 O at 1.62 Å (N–H···O 166°)", "Mn": "2 N at 2.17 Å and 4 O (2 at 2.18 and 2 at 2.27 Å) [MnN₂O₄ octahedron, angles 76 to 104°]", "C1 and C8": "2 O at 1.24 to 1.30 Å (122 to 125° apart) and 1 C at 1.46 to 1.48 Å", "C2 and C6": "1 N at 1.36 to 1.37 Å and 2 C at 1.38 to 1.48 Å", "C3 and C9": "2 H at 1.09 to 1.10 Å (106 to 108° apart) and 2 C at 1.48 to 1.53 Å (C–C–C 111 to 113°)", "C4 and C10": "3 H at 1.09 Å and 1 N at 1.45 Å", "C5": "3 H at 1.09 Å and 1 C at 1.52 Å", "C7": "2 N at 1.33 and 1.35 Å and 1 C at 1.48 Å", "C11": "1 H at 1.10 Å, 1 O at 1.24 Å and 1 N at 1.33 Å (O–C–N 124°)", "O1": "1 H at 1.07 Å and 1 C at 1.30 Å", "O2": "1 C at 1.24 Å and 1 Mn at 2.27 Å (C–O–Mn 114°)", "O3": "1 C at 1.27 Å and 1 H at 1.41 Å", "O4": "2 H at 0.97 and 0.99 Å (107° apart) and 1 Mn at 2.18 Å", "O5 and O6": "1 C at 1.24 to 1.26 Å"}, "lowest_mixture_of_other_formulas": [{"formula": "NH3·H2O", "space_group": "Pbca", "share_of_atoms": 0.409, "formation_energy_eV_per_atom": -0.675}, {"formula": "C", "share_of_atoms": 0.276}, {"formula": "(NH4)2CO3·H2O", "space_group": "Pnma", "share_of_atoms": 0.166, "formation_energy_eV_per_atom": -0.855, "structure_is_from": "OQMD"}, {"formula": "H2O", "space_group": "R-3", "share_of_atoms": 0.097, "formation_energy_eV_per_atom": -1.067, "structure_is_from": "the Materials Project"}, {"formula": "MnO(OH)", "space_group": "P2_1/c", "share_of_atoms": 0.052, "formation_energy_eV_per_atom": -1.754, "structure_is_from": "the Materials Project"}], "energy_above_that_mixture_meV_per_atom": 125}, "measured": ["The calculation began from the structure of COD 2224678 (Yan et al., Acta Crystallographica E, 2010, doi:10.1107/S1600536809054634)."], "notes_on_the_results": {"notes": ["DFT reaches this structure both by itself and after a learned potential has taken the relaxation's first steps. No distortion of lower symmetry was looked for, except any that an order of spins or orbitals brings, so the crystal may be unstable against one.", "Its volume ends 8% smaller than in the measured structure from which it began. The calculation leaves out thermal and zero-point expansion.", "The strongest bonds, judged by their lengths, form separate MnC₁₆O₁₀N₄H₂₂ and C₃H₇ON groups, and the shortest contact between those is H–O at 1.62 Å. Between atoms other than H it is N–O at 2.65 Å.", "The magnetic order is undecided, since the lowest states are too close to rank with confidence. The spins lie 7.1 Å or more apart and hardly couple, so they would be paramagnetic at all but the lowest temperatures.", "The band gap is direct, at the zone-boundary point k = (0, 0, 0.5). Both edges of the gap belong to the majority spin. The valence bands are as high at the zone-boundary point k = (0.5, 0, 0), to within 0.01 eV. Here k is in the reciprocal axes of the conventional cell."]}, "run_times": {"relaxation_and_ground_state": ["The learned potential PET-OMat, first guess at the structure, which DFT may not use (77 atoms): 64 s on 4 vCPUs (AMD EPYC).", "r²SCAN+rVV10 single point, 18 runs (spin-polarised): from 8 s (77 atoms, 16 k-points, light settings) to 72 s (77 atoms, 72 k-points) on 16 vCPUs, summing to 6.3 min.", "r²SCAN+rVV10 relaxation, 7 runs (spin-polarised): from 12 s (77 atoms, 12 k-points, 2 steps) to 2.2 min (154 atoms, 36 k-points, 2 steps) on 16 vCPUs, summing to 5.5 min.", "r²SCAN+rVV10 single point with band energies, 2 runs (77 atoms, 72 k-points, spin-polarised): 45 s (bands at 44 k-points) and 64 s (bands at 78 k-points) on 16 vCPUs (AMD EPYC).", "Together these used 3.7 vCPU-hours."]}}